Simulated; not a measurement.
{"formula": "Y3Os4Ge13", "space_group": "Pm-3n", "property": "electric field gradients and quadrupole couplings", "method": {"name": "r²SCAN", "program": "dft", "known_error": "These runs use's own PAW data, which differ from the ground state's."}, "notes": ["The gradients are for atoms at rest. Vzz is the tensor's principal value of largest size. A coupling is the size of eQVzz/h, for the isotope's tabulated quadrupole moment Q (Stone, IAEA, INDC(NDS)-0833, 2021). A site's number counts its element's sites in the structure's order.", "Spin–orbit coupling is left out, which can move the gradients at and beside Os. In our tests it moved some heavy elements' by next to nothing, and Bi's in Bi₂Se₃ by over half.", "We haven't compared a gradient at Os with measurement, so the known error doesn't cover it."], "values": {"sites": {"Y": {"Vzz_1e21_V_per_m2": 9.61, "asymmetry": 0.0}, "Os": {"Vzz_1e21_V_per_m2": 3.97, "asymmetry": 0.0, "Vzz_axis": "along ⟨111⟩", "isotope": "189Os", "quadrupole_coupling_size_MHz": 82.5, "highest_NQR_line_MHz": 41.2}, "Ge1": {"Vzz_1e21_V_per_m2": 0.0}, "Ge2": {"Vzz_1e21_V_per_m2": 19.8, "asymmetry": 0.77, "isotope": "73Ge", "quadrupole_coupling_size_MHz": 93.7, "highest_NQR_line_MHz": 14.8}}}, "structure": {"cell": {"a": 9.03}, "sites": [["Y", "6c", 0.25, 0, 0.5], ["Os", "8e", 0.25, 0.25, 0.25], ["Ge", "2a", 0, 0, 0], ["Ge", "24k", 0, 0.1439, 0.2944]], "relaxed_in": "r²SCAN", "starting_structure": "a calculated one from the Materials Project"}, "ground_state": {"method": "r²SCAN", "program": "dft", "energy_above_hull_meV_per_atom": 37, "magnetic_order": "none"}, "notes_on_the_results": {"notes": ["Among the atoms of Os, Vzz lies along 4 different directions.", "By Löwdin's projections in the DFT code, Os's d orbitals hold 7.23 electrons, and dxy + dx²−y² − (dxz + dyz)/2 − dz² is +0.17, with z along the axis of Vzz. These counts move charge from anions to cations, so they compare only between sites with like neighbours, and to about 0.03 electron. A positive imbalance makes Vzz more positive, but uneven p orbitals, which aren't counted, often outweigh it.", "At Y and Ge2, a coarser mesh of k-points may change the gradient by up to a quarter, or by 0.04 × 10²¹ V/m² where it is small."]}, "run_times": {"this_property": ["r²SCAN single point with electric field gradients (40 atoms, 128 k-points): 2.4 min on 4 vCPUs (Intel Xeon).", "r²SCAN single point with electric field gradients on a coarser k-mesh as a check (40 atoms, 5×5×5 k-mesh): 2.1 min on 4 vCPUs (Intel Xeon).", "r²SCAN single point (40 atoms, 128 k-points): 73 s on 16 vCPUs (Intel Xeon).", "Together these used 37 vCPU-minutes."]}}